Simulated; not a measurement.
{"formula": "AuSc4Se2S", "space_group": "P2/m", "property": "optical response and colour of a metal", "method": {"name": "r²SCAN", "program": "dft", "known_error": "In our tests on 21 metals, its reflectance near 633 nm missed the measured one by 4 percentage points in the median, but by 19 to 28 in copper, TiN and AuAl₂, and in an earlier test by 38 in VN."}, "notes": ["The spectrum is that of independent particles, without local fields or spin–orbit coupling. The free electrons' damping isn't calculated, but taken as 0.1 eV. The transitions between bands are smeared by 0.1 eV, and their lifetimes, which would smooth peaks and dips, are left out.", "A reflectance is a flat surface's at normal incidence, and the colour is that of its mirror reflection in daylight. They and ε are means over polarisations. The film is free-standing and has that mean ε, and the sunlight is AM1.5G. The sphere is far smaller than the wavelength, and a value for a range is a mean over photon energy.", "The lowest plasmon is taken as the first energy at which ε₁ rises through zero with an ε₂ under 2, or under 5 if that zero is sharp. The strongest peak of energy loss can lie far higher. Over 8 eV ε₁ often grazes zero, so the plasmon can be many eV wide, and another zero could have counted. Its energy hasn't been tested against measurement."], "structure": {"cell": {"a": 6.685, "b": 3.762, "c": 6.767, "beta": 108.55}, "sites": [["Au", "1a", 0, 0, 0], ["Sc", "2m", 0.2364, 0, 0.741], ["Sc", "2n", 0.2421, 0.5, 0.2522], ["Se", "1e", 0.5, 0.5, 0], ["Se", "1g", 0.5, 0, 0.5], ["S", "1f", 0, 0.5, 0.5]], "relaxed_in": "r²SCAN", "starting_structure": "a calculated one from the Alexandria database"}, "values": {"unscreened_plasma_energy_of_free_electrons_eV": 3.02, "least_unscreened_plasma_energy_over_polarisations_eV": 2.53, "polarisation_of_plasmon_and_onset": "in the direction in which the crystal conducts best", "lowest_plasmon_eV": 16.72, "interband_onset_eV": null, "reflectance_percent": {"450 nm": 35, "550 nm": 45, "633 nm": 45, "650 nm": 45}, "permittivity_at_633_nm": {"ε1": -0.18, "ε2": 12}, "interband_ε2": {"0.5 eV": 42, "0.75 eV": 32, "1 eV": 21, "1.25 eV": 17, "1.5 eV": 15, "2 eV": 11, "3 eV": 4.1, "5 eV": 7.7}, "plasmonic_quality_−ε1/ε2_at_633_nm": 0.02, "colour_CIELAB": {"L*": 73, "a*": -4, "b*": 11, "C*": 11}, "sunlight_absorbed_by_an_opaque_piece_percent": 51, "daylight_through_a_10_nm_film_percent": 41, "width_of_hyperbolic_range_eV": 0.0, "absorption_of_a_small_sphere_in_water_um2_per_um3": {"400 to 700 nm": 30, "700 to 1350 nm": 9.2}, "mean_interband_ε2_from_800_to_2500_nm": 24}, "ground_state": {"method": "r²SCAN", "program": "dft", "energy_above_hull_meV_per_atom": 77, "magnetic_order": "none"}, "notes_on_the_results": {"notes": ["The free electrons' plasma energy is 3.02 eV (3.3 at 33° from a, 3.1 along b and 2.5 at 14° from c). The plasmon is given for light polarised in the direction in which the crystal conducts best. That polarisation's ε₁ first rises through zero at 1.68 eV, but with an ε₂ of 11 that is too damped to count as a plasmon. The lowest zero that is sharp, or has little loss, is the plasmon at 16.72 eV.", "Up to 8 eV, the mean ε₂ of the transitions between bands has a local peak of 8.5 at 5.8 eV. For light polarised in the direction in which the crystal conducts best, the ε₂ of the transitions between bands is already over 1 at 0.3 eV, the lowest energy that is looked at, so no onset is given. A clear window, in which it stays under 1 just above the plasmon, is looked for only where the plasmon lies under 5 eV.", "At 633 nm, by axis, ε is −1.5 + 10i along b, −0.42 + 12i nearly perpendicular to the ab plane and 1.4 + 13i at 8° from a. Depending on the polarisation, the reflectance runs from 44 to 46%, a contrast of 2 points.", "Between 0.5 and 5 eV, a small sphere of it in water absorbs with its most prominent peak at 2.75 eV, where its cross-section for each volume is 45 μm² per μm³ and ε is −1.1 + 5.0i for the polarisation that absorbs most. The sphere's plasmon needs ε₁ near −3.5 and a small ε₂.", "From 7.32 eV to 8 eV, the highest that is looked at, ε₁ is negative for one polarisation and positive for another, and that is the widest of several such stretches. But to count as hyperbolic it has to be larger in size than ε₂ in both, and no such range is 0.05 eV wide. Within that stretch it comes nearest at 7.57 eV, where ε is −0.67 + 5.6i at 3° from a and 0.64 + 5.4i nearly perpendicular to the ab plane."]}, "run_times": {"this_property": ["r²SCAN single point with independent-particle optics (8 atoms, 384 k-points, 192-point k-mesh for the optics, 118 bands, k·p interpolation between the k-points): 3.1 min on 4 vCPUs (Intel Xeon)."]}}